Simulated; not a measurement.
{"formula": "Cu0.375Ag0.625AlSe2", "space_group": "I-42d", "property": "random alloy", "of": {"alloy": "Cu1-xAgxAlSe2", "x": 0.625}, "method": {"name": "r²SCAN on a special quasirandom cell of 96 atoms, at 0 K and without the entropy of mixing; the gap is HSE06's without spin–orbit coupling, self-consistent on one k-point, plus what a dense mesh adds in the end members, and with degenerate band edges averaged", "program": "The DFT code, and icet 4.0 for the arrangement", "known_error": "In our tests on 14 alloys of tetrahedral semiconductors, the gap (with spin–orbit coupling, where that was calculated) was on average 0.2 eV narrower than the measured one (mostly at low temperature); outside the nitrides the bowing was on average 0.1 eV off, and usually too small; and six alloys' interaction parameters lay on average 0.03 eV from those fitted to phase diagrams, usually above."}, "notes": ["The gap with spin–orbit coupling is HSE06's, less the 0.03 eV that the coupling takes from the end members' gaps in r²SCAN, in proportion.", "The distances are means over each shared site's 4 nearest atoms.", "The formation energy is relative to fcc Ag, fcc Cu, fcc Al and trigonal Se."], "values": {"band_gap_eV": 2.2, "band_gap_with_spin_orbit_eV": 2.17, "gap_type": "direct", "valence_top_at": "Γ", "conduction_bottom_at": "Γ", "bowing_at_this_x_eV": 0.4, "end_members_gaps_in_this_structure_eV": {"CuAlSe2": 2.28, "AgAlSe2": 2.31}, "mixing_energy_meV_per_atom": 8.6, "interaction_parameter_eV_per_shared_site": 0.147, "formation_energy_eV_per_atom": -0.737, "density_g_per_cm3": 4.89, "volume_Å3_per_atom": 23.44, "volume_above_vegards_law_percent": -0.1, "mean_nearest_neighbour_distances_Å": {"Cu–Se": 2.45, "Ag–Se": 2.64}}, "structure": {"cell": {"a": 5.826, "c": 11.047}, "sites": [[{"Cu": 0.375, "Ag": 0.625}, "4a", 0, 0, 0], ["Al", "4b", 0, 0, 0.5], ["Se", "8d", 0.2745, 0.25, 0.125]], "relaxed_in": "r²SCAN", "starting_structure": "one between the relaxed CuAlSe2 and AgAlSe2, both begun in the structure of CuAlSe2, which is a measured one from the Crystallography Open Database"}, "ground_state": {"method": "r²SCAN", "program": "dft", "energy_above_hull_meV_per_atom": 9}, "notes_on_the_results": {"notes": ["The structure is the supercell's average, in CuAlSe2's symmetry, and the atoms lie up to 0.22 Å from its sites. A learned potential took the relaxation's first steps, and DFT finished it."]}, "run_times": {"this_property": ["r²SCAN single point, 2 runs (8 atoms): 6 s (245 k-points) and 9 s (75 k-points, spin-polarised) on 4 vCPUs.", "r²SCAN relaxation (8 atoms, 75 k-points, 4 steps): 11 s on 4 vCPUs (Intel Xeon Platinum 8488C).", "r²SCAN single point with band energies, 2 runs (8 atoms, 75 k-points): 7 s (bands at 38 k-points) and 8 s (bands at 11 k-points) on 4 vCPUs.", "The learned potential PET-MAD, first guess at the structure, which DFT may not use (8 atoms): 11 s on 4 vCPUs (AMD EPYC).", "r²SCAN single point, 5 runs (8 atoms): from 13 s (75 k-points, spin-polarised) to 15 s (96 k-points) on 4 vCPUs (AMD EPYC), summing to 69 s.", "r²SCAN relaxation, 2 runs (8 atoms): 11 s (32 k-points, 5 steps) and 13 s (75 k-points, 4 steps) on 4 vCPUs (AMD EPYC).", "r²SCAN relaxation (96 atoms, 2×2×2 k-mesh, 4 steps): 1.9 min on 16 vCPUs (AMD EPYC).", "r²SCAN single point with band energies, 4 runs (8 atoms): from 9 s (75 k-points, bands at 3 k-points) to 16 s (75 k-points, bands at 49 k-points) on 4 vCPUs (AMD EPYC), summing to 43 s.", "r²SCAN single point with band energies (96 atoms, 1 k-point, bands at 5 k-points): 60 s on 16 vCPUs (AMD EPYC).", "The learned potential PET-MAD, relaxations of the shaken end members, with the choice of their supercell (96 atoms): 63 s on 4 vCPUs (AMD EPYC).", "HSE06 single point with band energies, 4 runs (8 atoms, bands at 4 k-points): from 19 s (12 k-points) to 30 s (5×5×5 k-mesh) on 16 vCPUs (AMD EPYC), summing to 95 s.", "icet and the learned potential PET-MAD, search for a special quasirandom structure, and its relaxation to start DFT from (96 atoms): 71 s on 4 vCPUs (AMD EPYC).", "r²SCAN+SOC single point with band energies, 2 runs (8 atoms, 12 k-points, bands at 4 k-points): 22 to 23 s each on 4 vCPUs (AMD EPYC).", "HSE06 single point with unfolded bands (96 atoms, 1 k-point, bands at 2 k-points): 25 min on 32 vCPUs (AMD EPYC).", "Together these used 15 vCPU-hours.", "Its runs, timed or not, include those on its pure end members."]}}